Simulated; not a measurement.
{"material": "amorphous SiO₂/largely crystalline HfO₂ with an oxide layer of 50% Li and 50% Sn, at 3.6×10¹⁴ cations/cm²", "family": "thinner and thicker dipole layers between amorphous silica and largely crystalline hafnia", "design": {"dopant": "Sn", "codopant": "Li", "share": 50, "cations": 4}, "added_cations_1e14_per_cm2": {"Li": 1.81, "Sn": 1.81}, "method": "Learned potentials made this structure. NEP89 quenched the two films, and PET-MAD relaxed them, and then, with every mass set to 25 u, melted the middle of the stack at 5000 K, held it at 3200 K for 4.5 ps, cooled it to 1400 K in 9 ps and then to 100 K, and relaxed it. r²SCAN at 500 eV (PAW, Γ point, dipole correction) then relaxed it for up to 12 steps, towards 0.12 eV/Å. Atoms tagged 0 stayed where the potentials put them, and those tagged 2 moved as one body. The undoped stacks' and crystalline oxides' values were calculated beforehand in the DFT code, with the same PAW files. A threshold shift is the vacuum step of a blank, which is the same stack with a layer of HfO₂, less this stack's. The blank's layer has as many cations as this one. What HSE06 adds to the blank is taken from a blank with eight. No cell was tested for whether bonds still join the silica to the hafnia.", "check_against_measurements": "At this dose the method failed its check. With La, Al and Y, mean shifts from the blank were 0.165 V off, where predicting no shift gives 0.166, though the three came out in the measured order. From the stack with no layer, which wasn't the check's zero, they were 0.05 V off. The measured values were interpolated or scaled from other doses, and the other elements and quantities are unchecked at this one. No measured shift was compared for Li. No measured shift was compared for Sn.", "limits": "There is no silicon channel, gate metal or fixed charge, and the layer was put at the interface by hand. The potentials have no explicit long-range electrostatics. PET-MAD's energies favour large dipoles more than r²SCAN's do, so it probably exaggerates differences between layers. The slab's free faces can set its gap. The melt's height is fixed by an assumed volume for each oxide, which the added thickness mostly repeats.", "note": "This is one small glass. Its step scatters from glass to glass by 0.6 to 1.2 V, depending on the layer, so only the mean of many is a prediction. A state's shares are as the DFT code divides it among the atoms, and another division would give other shares.", "zero_of_the_shifts": "The blank only adds HfO₂ to HfO₂, which should shift nothing, yet its vacuum step lies 0.21 ± 0.05 V from that of the stack with no layer, for an unknown cause. So the zero of these shifts is unsure by about that much, and those from the blank were mostly more negative than the measured ones.", "threshold_shift_of_all_cells_V": {"mean": -0.306, "standard_error": 0.077, "cells": 124, "mean_from_the_stack_with_no_layer": -0.094}, "r2SCAN": {"vacuum_step_hafnia_less_silica_eV": -0.698, "slab_gap_eV": 3.875, "highest_filled_state_shares": {"Si": 0.0, "O": 0.96, "Hf": 0.04, "Sn": 0.0, "Li": 0.0}, "lowest_empty_state_shares": {"Si": 0.04, "O": 0.58, "Hf": 0.13, "Sn": 0.24, "Li": 0.01}, "threshold_shift_V": -0.234, "largest_force_left_eV_per_angstrom": 0.114, "dopants": {"Li": {"effective_coordination_number": 4.44, "oxygen_bond_angstrom": 2.127, "share_of_its_oxygens_on_Si": 0.3, "share_of_its_oxygens_on_Hf": 0.7}, "Sn": {"effective_coordination_number": 5.19, "oxygen_bond_angstrom": 2.037, "share_of_its_oxygens_on_Si": 0.3, "share_of_its_oxygens_on_Hf": 0.7}}, "Si_O_Si_bridges": 46, "oxygens_on_one_Si": 4, "O_O_bonds": 0}, "structure_from_the_learned_potentials": {"cell_angstrom": [10.5, 10.5, 27.0], "elements": "Si O Si O O Si Si O Si O O O O Si O Si O O O O Si O Si O O Si Si Si O O O O Si O O Si O O O Si O O O Si O Si O O O O O O O Si Si O O O O O O O Si Si Si O Si O O Si O O O Hf O O O Hf Hf O Hf O O O O O O O O O O Hf O O O Hf O O O Hf O O O O O Hf O O O Hf O Hf O Hf Hf O Hf O O O O O Hf Hf O Hf Hf O O O Hf O Hf Hf O O Hf O O O Hf O Hf Hf Sn O Li Li O Sn O O O", "tags": "000011000110111111111010000111101010110101001101010011001110000000001100122111212212122122211111112122112221221221221211122211112212211221222111111111111", "positions_angstrom": [[4.75, 7.036, 8.434], [2.42, 5.132, 5.688], [0.911, 1.338, 5.953], [9.968, 1.146, 5.184], [8.342, 0.435, 11.769], [7.42, 5.675, 9.153], [4.015, 5.354, 6.066], [6.361, 6.863, 8.644], [9.177, 10.267, 5.617], [10.129, 8.362, 9.351], [5.739, 0.217, 11.427], [8.077, 5.046, 7.787], [1.51, 3.765, 12.293], [4.235, 0.564, 10.788], [7.036, 4.605, 10.372], [0.492, 8.562, 12.314], [2.905, 4.223, 10.208], [9.557, 7.945, 11.816], [4.524, 0.832, 9.212], [2.136, 8.759, 9.174], [1.639, 4.622, 9.239], [4.184, 5.686, 7.675], [2.926, 8.34, 10.517], [8.884, 2.545, 7.899], [4.571, 6.675, 5.278], [6.017, 2.934, 6.041], [1.333, 4.062, 6.282], [7.181, 0.002, 10.708], [4.154, 3.644, 12.658], [6.906, 4.367, 18.246], [3.532, 9.671, 11.159], [9.097, 10.41, 7.257], [0.03, 3.698, 11.573], [2.568, 8.235, 5.297], [3.249, 1.75, 11.279], [8.727, 3.839, 6.926], [0.453, 10.131, 11.821], [7.121, 1.034, 9.456], [7.56, 3.459, 5.836], [8.919, 7.988, 10.332], [10.188, 4.301, 6.288], [4.72, 4.854, 14.888], [1.618, 2.688, 5.447], [0.97, 7.788, 8.65], [1.359, 6.229, 8.971], [9.905, 0.712, 11.277], [4.386, 8.223, 7.374], [10.17, 2.153, 11.871], [6.209, 0.022, 7.293], [9.862, 0.739, 9.676], [0.701, 8.116, 7.115], [10.209, 9.089, 5.097], [0.304, 4.045, 10.001], [2.981, 3.36, 11.626], [6.171, 10.5, 5.663], [0.667, 1.459, 7.553], [8.545, 6.508, 9.924], [4.245, 9.961, 15.914], [4.077, 7.322, 9.922], [5.818, 1.536, 5.202], [7.659, 10.104, 5.087], [1.819, 3.884, 7.803], [4.148, 8.184, 5.751], [5.887, 1.155, 8.402], [1.2, 8.951, 5.811], [4.926, 4.071, 5.648], [9.696, 1.158, 8.143], [5.078, 9.391, 5.162], [9.198, 4.511, 12.041], [7.529, 4.55, 11.99], [1.77, 10.483, 5.823], [5.759, 2.565, 7.612], [4.19, 2.477, 15.895], [4.396, 2.619, 21.489], [0.395, 9.622, 19.9], [4.403, 4.466, 17.736], [4.344, 0.894, 18.021], [5.708, 9.67, 14.584], [7.062, 7.869, 20.386], [1.65, 9.874, 16.222], [4.398, 6.118, 21.488], [3.252, 0.87, 21.911], [9.64, 0.844, 17.758], [5.694, 7.867, 21.858], [1.978, 5.96, 16.183], [0.398, 6.121, 19.9], [5.646, 9.621, 19.902], [0.317, 8.466, 13.902], [0.443, 4.369, 21.855], [8.172, 2.619, 20.097], [8.174, 6.119, 20.095], [2.96, 4.287, 16.375], [9.554, 6.014, 16.251], [8.672, 0.206, 14.714], [4.399, 7.757, 17.387], [5.633, 6.262, 17.814], [6.793, 2.777, 16.084], [1.626, 0.937, 18.275], [8.502, 4.369, 21.908], [0.526, 6.017, 17.614], [5.643, 2.62, 19.902], [3.254, 7.87, 21.91], [9.307, 2.804, 16.203], [1.264, 7.832, 18.25], [0.392, 2.618, 19.898], [9.647, 2.618, 21.485], [3.251, 4.37, 21.913], [6.754, 9.88, 16.292], [5.693, 4.368, 21.858], [9.65, 9.618, 21.489], [1.698, 2.617, 16.256], [9.647, 6.118, 21.485], [0.446, 0.87, 21.857], [8.308, 4.52, 16.709], [1.81, 4.369, 20.384], [2.924, 9.62, 20.098], [2.882, 0.893, 16.606], [5.646, 6.118, 19.901], [7.64, 9.009, 10.259], [6.747, 7.904, 18.327], [1.694, 4.311, 18.166], [8.504, 0.871, 21.913], [4.398, 9.619, 21.487], [7.06, 0.869, 20.387], [9.443, 8.808, 16.754], [0.426, 9.638, 17.75], [9.082, 8.776, 14.87], [7.246, 8.196, 14.251], [2.921, 2.62, 20.1], [2.925, 6.118, 20.098], [5.511, 2.63, 17.737], [5.694, 0.871, 21.86], [1.81, 0.868, 20.383], [5.425, 9.509, 17.768], [6.934, 5.859, 12.733], [8.172, 9.62, 20.104], [1.812, 7.869, 20.384], [5.801, 1.06, 13.971], [8.503, 7.866, 21.912], [0.445, 7.87, 21.856], [7.06, 4.369, 20.384], [9.677, 4.369, 18.165], [8.116, 1.086, 16.484], [0.246, 2.638, 17.748], [5.358, 3.017, 14.175], [1.815, 7.839, 11.634], [3.087, 8.123, 15.882], [7.743, 1.463, 13.31], [4.641, 7.931, 14.241], [5.951, 6.464, 14.329], [6.774, 5.961, 16.123], [7.017, 3.27, 12.896], [6.898, 1.07, 18.205]]}, "structure_after_r2SCAN": {"cell_angstrom": [10.5, 10.5, 27.0], "elements": "Si O Si O O Si Si O Si O O O O Si O Si O O O O Si O Si O O Si Si Si O O O O Si O O Si O O O Si O O O Si O Si O O O O O O O Si Si O O O O O O O Si Si Si O Si O O Si O O O Hf O O O Hf Hf O Hf O O O O O O O O O O Hf O O O Hf O O O Hf O O O O O Hf O O O Hf O Hf O Hf Hf O Hf O O O O O Hf Hf O Hf Hf O O O Hf O Hf Hf O O Hf O O O Hf O Hf Hf Sn O Li Li O Sn O O O", "tags": "000011000110111111111010000111101010110101001101010011001110000000001100122111212212122122211111112122112221221221221211122211112212211221222111111111111", "positions_angstrom": [[4.75, 7.036, 8.434], [2.42, 5.132, 5.688], [0.911, 1.338, 5.953], [9.968, 1.146, 5.184], [8.37, 0.552, 11.777], [7.498, 5.773, 9.114], [4.015, 5.354, 6.066], [6.361, 6.863, 8.644], [9.177, 10.267, 5.617], [10.195, 8.488, 9.35], [5.777, 0.214, 11.492], [8.077, 5.046, 7.787], [1.642, 3.807, 12.265], [4.291, 0.63, 10.824], [7.214, 4.753, 10.367], [0.574, 8.757, 12.295], [2.992, 4.295, 10.15], [9.665, 8.082, 11.806], [4.544, 0.861, 9.24], [2.178, 8.746, 9.117], [1.695, 4.644, 9.218], [4.184, 5.686, 7.675], [2.956, 8.408, 10.485], [8.884, 2.545, 7.899], [4.571, 6.675, 5.278], [6.017, 2.934, 6.041], [1.333, 4.062, 6.282], [7.22, 0.058, 10.739], [4.319, 3.974, 12.543], [7.45, 5.237, 17.916], [3.518, 9.767, 11.106], [9.097, 10.41, 7.257], [0.164, 3.826, 11.568], [2.568, 8.235, 5.297], [3.431, 1.881, 11.368], [8.727, 3.839, 6.926], [0.526, 10.318, 11.763], [7.11, 1.059, 9.469], [7.56, 3.459, 5.836], [8.997, 8.098, 10.34], [10.188, 4.301, 6.288], [5.065, 5.584, 14.507], [1.618, 2.688, 5.447], [0.97, 7.788, 8.65], [1.351, 6.236, 8.966], [9.921, 0.869, 11.287], [4.386, 8.223, 7.374], [10.069, 2.348, 11.884], [6.209, 0.022, 7.293], [9.856, 0.832, 9.69], [0.701, 8.116, 7.115], [10.209, 9.089, 5.097], [0.402, 4.014, 9.974], [3.137, 3.504, 11.602], [6.171, 10.5, 5.663], [0.667, 1.459, 7.553], [8.646, 6.644, 9.808], [4.639, 10.722, 15.661], [4.106, 7.361, 9.925], [5.818, 1.536, 5.202], [7.659, 10.104, 5.087], [1.819, 3.884, 7.803], [4.148, 8.184, 5.751], [5.887, 1.155, 8.402], [1.2, 8.951, 5.811], [4.926, 4.071, 5.648], [9.696, 1.158, 8.143], [5.078, 9.391, 5.162], [9.508, 4.889, 11.978], [7.85, 5.012, 11.889], [1.77, 10.483, 5.823], [5.759, 2.565, 7.612], [4.626, 3.292, 15.666], [4.95, 3.522, 21.163], [0.95, 10.526, 19.574], [4.921, 5.327, 17.388], [4.841, 1.734, 17.714], [6.042, 10.351, 14.302], [7.616, 8.772, 20.06], [2.012, 10.808, 15.857], [4.953, 7.021, 21.162], [3.807, 1.773, 21.584], [10.157, 1.757, 17.444], [6.249, 8.77, 21.532], [2.425, 6.836, 15.835], [0.952, 7.024, 19.574], [6.201, 10.524, 19.576], [0.466, 8.803, 13.881], [0.997, 5.272, 21.529], [8.726, 3.522, 19.771], [8.729, 7.022, 19.769], [3.427, 5.163, 16.064], [9.917, 7.045, 15.953], [9.184, 0.798, 14.556], [4.876, 8.569, 17.104], [6.136, 7.112, 17.511], [7.218, 3.54, 15.758], [2.146, 1.833, 17.962], [9.057, 5.272, 21.582], [1.014, 6.96, 17.284], [6.198, 3.523, 19.576], [3.808, 8.773, 21.584], [9.753, 3.67, 15.884], [1.835, 8.735, 17.91], [0.947, 3.521, 19.572], [10.202, 3.521, 21.159], [3.806, 5.273, 21.587], [7.179, 10.655, 15.976], [6.248, 5.271, 21.532], [10.205, 10.521, 21.162], [2.161, 3.511, 15.939], [10.201, 7.021, 21.159], [1.0, 1.773, 21.531], [8.784, 5.399, 16.357], [2.365, 5.272, 20.058], [3.478, 10.523, 19.772], [3.332, 1.731, 16.301], [6.201, 7.022, 19.575], [7.69, 9.077, 10.286], [7.249, 8.764, 17.991], [2.204, 5.242, 17.849], [9.059, 1.774, 21.587], [4.952, 10.522, 21.161], [7.615, 1.772, 20.061], [9.823, 9.633, 16.772], [0.903, 10.535, 17.46], [9.341, 9.299, 14.93], [7.563, 8.866, 14.02], [3.476, 3.523, 19.774], [3.479, 7.021, 19.772], [6.003, 3.455, 17.445], [6.248, 1.774, 21.534], [2.365, 1.772, 20.057], [5.888, 10.339, 17.472], [7.289, 6.412, 12.47], [8.727, 10.523, 19.778], [2.367, 8.772, 20.058], [6.147, 1.714, 13.704], [9.058, 8.769, 21.586], [0.999, 8.774, 21.53], [7.614, 5.272, 20.058], [10.206, 5.305, 17.765], [8.616, 1.89, 16.17], [0.734, 3.54, 17.416], [5.712, 3.659, 13.978], [1.849, 7.956, 11.616], [3.491, 8.842, 15.617], [8.108, 1.999, 13.114], [4.951, 8.615, 13.947], [6.278, 7.169, 13.997], [7.173, 6.725, 15.767], [7.376, 3.82, 12.866], [7.419, 1.92, 17.888]]}, "run_times": ["melt and quench of 2 cells with the learned potential PET-MAD, 64 runs (153 atoms): 2,410 to 6,810 s each on 4 vCPUs (AMD EPYC, Intel Xeon).", "r²SCAN relaxation, 128 runs (153 atoms): 100 to 807 s each on 16 vCPUs (AMD EPYC, Intel Xeon).", "HSE06 single point, 4 runs (153 atoms): 536 to 932 s each on 16 vCPUs (AMD EPYC, Intel Xeon)."]}